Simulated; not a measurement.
{"formula": "Sr3CrTi2O9", "space_group": "C2/m", "property": "infrared spectrum", "method": {"name": "r²SCAN+U (U = 1 eV on Cr and 1.4 eV on Ti), from the harmonic vibrations at Γ and the Born charges, with those charges from Berry phases, and with the electronic permittivity in HSE06", "program": "dft", "known_error": "In our tests of r²SCAN on 200 measured infrared and Raman lines of 41 crystals, half of the frequencies were within 1.6% and nine in ten within 7%, soft ones worst, but no intensity was compared with a measurement; none of those tests was on a magnet."}, "notes": ["In our tests HSE06's electronic permittivity was 5% below the measured one in MnO, and 7 to 25% below PBEsol+U's in four oxides.", "By symmetry, the optical modes are 9Ag + 6Bg, seen in Raman spectra alone; and 11Au + 16Bu, seen in infrared spectra alone.", "Only a few kinds of bond are examined in naming a mode's motion, so it may also stretch others.", "The magnetic order has less symmetry than the atoms, and the modes are averaged over its domains, so any splitting that it causes is left out.", "The lines are at their harmonic, transverse frequencies. Stability away from Γ wasn't calculated. Intensities are areas, averaged over directions and for a mole of the formula as it's written. A relative one has the largest as 100, and is null where symmetry forbids the line. Brackets give the direction of the field that is absorbed. Only the main shares of the kinetic energy are given.", "The remaining notes are on the crystal's structure and ground state.", "r²SCAN+U can choose the wrong magnetic order, or give one to a crystal that really has none.", "With a U, an order of the d orbitals can distort a crystal far more than it really does."], "caution": "Some of these results are doubtful; see the notes after them.", "structure": {"cell": {"a": 9.539, "b": 5.468, "c": 6.722, "beta": 90.55}, "sites": [["Sr", "2a", 0, 0, 0], ["Sr", "4i", 0.3333, 0, 0.665], ["Cr", "2c", 0, 0, 0.5], ["Ti", "4i", 0.3323, 0, 0.1692], ["O", "2b", 0, 0.5, 0], ["O", "4e", 0.25, 0.25, 0], ["O", "4i", 0.1693, 0, 0.3355], ["O", "8j", 0.0796, 0.2449, 0.6638]], "relaxed_in": "r²SCAN+U (U = 1 eV on Cr and 1.4 eV on Ti)", "starting_structure": "a calculated one from the Alexandria database"}, "values": {"infrared_active_lines": 27, "strongest_line_cm-1": 63, "its_intensity_km_per_mol": 8311, "total_intensity_km_per_mol": 31212, "highest_polar_longitudinal_frequency_cm-1": 838, "lines": [{"frequency_cm-1": 31, "symmetry": "Au (∥ b)", "relative_intensity": 99, "raman_active": false, "kinetic_energy": "O 73%, Ti 18%", "motion": "stretches Ti–O"}, {"frequency_cm-1": 63, "symmetry": "Bu (⊥ b)", "relative_intensity": 100, "raman_active": false, "kinetic_energy": "O 73%, Ti 16%", "motion": "stretches Ti–O"}, {"frequency_cm-1": 117, "symmetry": "Bu (⊥ b)", "relative_intensity": 3, "raman_active": false, "kinetic_energy": "Sr 92%"}, {"frequency_cm-1": 124, "symmetry": "Ag", "relative_intensity": null, "raman_active": true, "kinetic_energy": "Sr 95%"}, {"frequency_cm-1": 125, "symmetry": "Bg", "relative_intensity": null, "raman_active": true, "kinetic_energy": "Sr 78%, O 19%"}, {"frequency_cm-1": 127, "symmetry": "Bu (⊥ b)", "relative_intensity": 1, "raman_active": false, "kinetic_energy": "Sr 86%"}, {"frequency_cm-1": 127, "symmetry": "Ag", "relative_intensity": null, "raman_active": true, "kinetic_energy": "Sr 93%"}, {"frequency_cm-1": 129, "symmetry": "Au (∥ b)", "relative_intensity": 0, "raman_active": false, "kinetic_energy": "Sr 83%"}, {"frequency_cm-1": 137, "symmetry": "Bg", "relative_intensity": null, "raman_active": true, "kinetic_energy": "O 85%, Sr 15%"}, {"frequency_cm-1": 145, "symmetry": "Au (∥ b)", "relative_intensity": 3, "raman_active": false, "kinetic_energy": "O 79%, Sr 19%"}, {"frequency_cm-1": 149, "symmetry": "Bu (⊥ b)", "relative_intensity": 16, "raman_active": false, "kinetic_energy": "O 67%, Sr 30%"}, {"frequency_cm-1": 153, "symmetry": "Bg", "relative_intensity": null, "raman_active": true, "kinetic_energy": "O 94%"}, {"frequency_cm-1": 155, "symmetry": "Au (∥ b)", "relative_intensity": 0, "raman_active": false, "kinetic_energy": "O 82%"}, {"frequency_cm-1": 159, "symmetry": "Bu (⊥ b)", "relative_intensity": 5, "raman_active": false, "kinetic_energy": "O 43%, Sr 41%"}, {"frequency_cm-1": 160, "symmetry": "Ag", "relative_intensity": null, "raman_active": true, "kinetic_energy": "O 90%"}, {"frequency_cm-1": 167, "symmetry": "Bu (⊥ b)", "relative_intensity": 4, "raman_active": false, "kinetic_energy": "Sr 38%, Ti 31%, O 19%"}, {"frequency_cm-1": 168, "symmetry": "Au (∥ b)", "relative_intensity": 4, "raman_active": false, "kinetic_energy": "Sr 32%, O 29%, Ti 25%"}, {"frequency_cm-1": 246, "symmetry": "Bu (⊥ b)", "relative_intensity": 61, "raman_active": false, "kinetic_energy": "Ti 57%, O 30%", "motion": "stretches Ti–O"}, {"frequency_cm-1": 278, "symmetry": "Au (∥ b)", "relative_intensity": 8, "raman_active": false, "kinetic_energy": "O 91%"}, {"frequency_cm-1": 279, "symmetry": "Bu (⊥ b)", "relative_intensity": 6, "raman_active": false, "kinetic_energy": "O 93%"}, {"frequency_cm-1": 288, "symmetry": "Au (∥ b)", "relative_intensity": 0, "raman_active": false, "kinetic_energy": "O 100%"}, {"frequency_cm-1": 343, "symmetry": "Bg", "relative_intensity": null, "raman_active": true, "kinetic_energy": "Ti 81%, O 17%", "motion": "stretches Ti–O"}, {"frequency_cm-1": 357, "symmetry": "Bu (⊥ b)", "relative_intensity": 0, "raman_active": false, "kinetic_energy": "Cr 49%, O 33%, Ti 16%"}, {"frequency_cm-1": 366, "symmetry": "Ag", "relative_intensity": null, "raman_active": true, "kinetic_energy": "Ti 59%, O 39%"}, {"frequency_cm-1": 370, "symmetry": "Au (∥ b)", "relative_intensity": 0, "raman_active": false, "kinetic_energy": "Cr 53%, O 24%, Ti 22%"}, {"frequency_cm-1": 383, "symmetry": "Bu (⊥ b)", "relative_intensity": 2, "raman_active": false, "kinetic_energy": "Cr 50%, O 39%"}, {"frequency_cm-1": 384, "symmetry": "Ag", "relative_intensity": null, "raman_active": true, "kinetic_energy": "Ti 80%, O 18%"}, {"frequency_cm-1": 405, "symmetry": "Bg", "relative_intensity": null, "raman_active": true, "kinetic_energy": "O 99%"}, {"frequency_cm-1": 427, "symmetry": "Bu (⊥ b)", "relative_intensity": 0, "raman_active": false, "kinetic_energy": "O 72%, Cr 22%"}, {"frequency_cm-1": 430, "symmetry": "Au (∥ b)", "relative_intensity": 0, "raman_active": false, "kinetic_energy": "O 85%"}, {"frequency_cm-1": 434, "symmetry": "Ag", "relative_intensity": null, "raman_active": true, "kinetic_energy": "O 83%, Ti 16%"}, {"frequency_cm-1": 478, "symmetry": "Bu (⊥ b)", "relative_intensity": 0, "raman_active": false, "kinetic_energy": "O 77%, Cr 17%"}, {"frequency_cm-1": 481, "symmetry": "Ag", "relative_intensity": null, "raman_active": true, "kinetic_energy": "O 72%, Ti 26%"}, {"frequency_cm-1": 490, "symmetry": "Bg", "relative_intensity": null, "raman_active": true, "kinetic_energy": "O 86%", "motion": "stretches Cr–O and Ti–O"}, {"frequency_cm-1": 510, "symmetry": "Au (∥ b)", "relative_intensity": 0, "raman_active": false, "kinetic_energy": "O 100%", "motion": "stretches Ti–O"}, {"frequency_cm-1": 513, "symmetry": "Bu (⊥ b)", "relative_intensity": 2, "raman_active": false, "kinetic_energy": "O 97%", "motion": "stretches Ti–O"}, {"frequency_cm-1": 539, "symmetry": "Bu (⊥ b)", "relative_intensity": 19, "raman_active": false, "kinetic_energy": "O 98%", "motion": "stretches Ti–O and Cr–O"}, {"frequency_cm-1": 545, "symmetry": "Au (∥ b)", "relative_intensity": 21, "raman_active": false, "kinetic_energy": "O 99%", "motion": "stretches Ti–O"}, {"frequency_cm-1": 546, "symmetry": "Bu (⊥ b)", "relative_intensity": 20, "raman_active": false, "kinetic_energy": "O 99%", "motion": "stretches Ti–O"}, {"frequency_cm-1": 568, "symmetry": "Ag", "relative_intensity": null, "raman_active": true, "kinetic_energy": "O 98%", "motion": "stretches Ti–O and Cr–O"}, {"frequency_cm-1": 805, "symmetry": "Ag", "relative_intensity": null, "raman_active": true, "kinetic_energy": "O 95%", "motion": "stretches Ti–O and Cr–O"}, {"frequency_cm-1": 830, "symmetry": "Bu (⊥ b)", "relative_intensity": 0, "raman_active": false, "kinetic_energy": "O 96%", "motion": "stretches Ti–O"}]}, "ground_state": {"method": "r²SCAN+U", "program": "dft", "energy_above_hull_meV_per_atom": 10, "magnetic_order": "antiferromagnetic"}, "notes_on_the_results": {"notes": ["The second strongest line, at 31 cm⁻¹, is 99% as strong as the strongest, so a small error could make them change places.", "The Born charges, as means over directions and each element's atoms, are 2.53 for Sr, 6.33 for Cr, 7.30 for Ti and −3.17 for O. A line's dipole needn't follow from the mean Born charges, since their principal values run from 4.76 to 7.44 for Cr and from −5.91 to −1.70 for O.", "The polar mode at 31 cm⁻¹ is so soft that it would need more k-points than we allow.", "The remaining notes are on the crystal's structure and ground state.", "The crystal's relaxation began in space group P-3m1 with 15 atoms in the primitive cell, and didn't keep that symmetry.", "In our tests on oxides of tetravalent or pentavalent Cr, so narrow a gap in r²SCAN with a U was typically a quarter of HSE06's. So it may be several times too narrow, though the only one that we could set against measurement was too wide."]}, "run_times": {"this_property": ["r²SCAN+U finite-difference Γ-point phonons with their ground state (30 atoms, 120 k-points, spin-polarised): 1.8 h on 16 vCPUs (AMD EPYC).", "r²SCAN+U single point with Berry-phase polarisation, 46 runs (30 atoms, 175 k-points, spin-polarised): 73 s to 3.3 min each on 16 vCPUs (AMD EPYC), summing to 1.8 h.", "HSE06 single point (30 atoms, 24 k-points, spin-polarised): 61 min on 16 vCPUs (AMD EPYC).", "HSE06 DFPT permittivity and Born charges with their ground state (30 atoms, 24 k-points, further k-points of its own for the field's response, spin-polarised): 68 min on 32 vCPUs (AMD EPYC).", "Together these used 110 vCPU-hours."]}}